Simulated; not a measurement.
{"formula": "Ba2Pu2O7", "space_group": "Imma", "property": "band gap", "method": {"name": "HSE06, without phonons or spin–orbit coupling", "program": "dft", "known_error": "We have no test on such magnets, and in our tests on four magnetic dioxides of actinides HSE06 missed the measured gap by 0.3 eV on average."}, "notes": ["Whether the gap is direct is judged in the zone of the magnetic cell, which is twice as large as the crystal's primitive cell and folds its bands.", "Spin–orbit coupling, which is left out, splits a partly filled f shell, and may change this gap markedly.", "The remaining notes are on the crystal's structure and ground state.", "A partly filled 5f shell has several states in r²SCAN, and a calculation can end in one that is up to 0.1 eV per atom above the lowest, with another gap and another ranking of the magnetic orders.", "r²SCAN puts the filled 5f levels of plutonium too high and the empty ones too low, so the real gap may be much wider than r²SCAN's, as it was by 1.5 to 2 eV in our tests of three dioxides.", "r²SCAN can choose the wrong magnetic order, or give one to a crystal that really has none."], "caution": "The crystal's structure or ground state is in some doubt; see the notes after the results.", "structure": {"cell": {"a": 8.157, "b": 11.217, "c": 8.142}, "sites": [["Ba", "4a", 0, 0, 0], ["Ba", "4c", 0.25, 0.25, 0.25], ["Pu", "4b", 0, 0, 0.5], ["Pu", "4d", 0.25, 0.25, 0.75], ["O", "4e", 0, 0.25, 0.8398], ["O", "8h", 0, 0.0933, 0.2872], ["O", "16j", 0.2066, 0.1189, 0.5662]], "relaxed_in": "r²SCAN", "starting_structure": "a calculated one from the Alexandria database"}, "values": {"band_gap_eV": 2.71, "gap_type": "direct", "least_direct_gap_eV": 2.71, "band_gap_with_spin_orbit_eV": null}, "ground_state": {"method": "r²SCAN", "program": "dft", "energy_above_hull_meV_per_atom": 8, "band_gap_eV": 0.96, "band_gap_with_spin_orbit_eV": 0.98, "magnetic_order": "antiferromagnetic"}, "notes_on_the_results": {"notes": ["HSE06 with spin–orbit coupling isn't set up here for magnets. The change that the coupling makes in r²SCAN would leave a gap of 2.72 eV, but what it does to this partly filled shell there needn't hold in HSE06.", "The remaining notes are on the crystal's structure and ground state.", "The ground state's moments on plutonium are the spins alone, without the orbital moments that spin–orbit coupling brings. The real moments on plutonium, and their order, may be quite different, or they may vanish.", "In its magnetic order, a distortion shifts atoms by up to 0.01 Å, which is averaged out in the structure that is given."]}, "run_times": {"this_property": ["HSE06 single point with band energies (44 atoms, 15 k-points, bands at 6 k-points, spin-polarised): 2.1 h on 32 vCPUs (Intel Xeon).", "PBEsol+U single point, 2 runs (44 atoms, 4 k-points, spin-polarised): 40 s to 11 min each on 4 vCPUs (Intel Xeon).", "PBEsol+U search for the lowest filling of the orbitals (44 atoms, 4 k-points, spin-polarised, light settings): 4.0 min on 16 vCPUs (Intel Xeon).", "HSE06 single point with band energies, with its SCF unconverged, 2 runs (44 atoms, 15 k-points, bands at 6 k-points, spin-polarised): 10 to 20 min each on 32 vCPUs (Intel Xeon).", "Together these used 84 vCPU-hours."]}}